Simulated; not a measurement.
{"formula": "Ca3GeN3", "space_group": "R-3", "property": "phonon spectrum", "method": {"name": "harmonic phonons by finite displacements in r²SCAN", "program": "The DFT code for the forces and phonopy 4.13 for the interpolation, with our own scripts for the force constants and sums", "known_error": "In our tests of r²SCAN on insulators without moments, the highest optical frequency at Γ, without any longitudinal shift, was typically 1.3% from the measured one (91 crystals) and the entropy at 298 K 1.2% (62), with nine in ten within about 6 and 4%, but one soft polar mode was 30% too low."}, "notes": ["The force constants are from frozen waves at 4 distinct wavevectors, on a superlattice that is at least 12 Å across.", "The LO–TO splitting is from Born charges and ε∞ found by perturbation theory with r²SCAN.", "The optical frequencies at Γ are without the shift of the longitudinal modes.", "The sums over the modes are given whether or not the crystal survives to each temperature, and leave out anharmonicity and thermal expansion.", "An instability between the calculated wavevectors could be missed, as could a weak one to a uniform strain.", "The Debye temperature is that of a Debye spectrum with the same mean frequency, and can lie far from the usual one, which rests on the sound waves.", "The dispersion's lines are in the reciprocal axes of the conventional cell, and run from Γ up to the wave that doubles the primitive cell. A point with * is interpolated, which is least sure for the lowest branches, and can make a real mode imaginary. At ζ = 0 the longitudinal modes have their shift for that direction.", "Wavevectors q are in the reciprocal axes of the conventional cell."], "structure": {"cell": {"a": 9.176, "c": 9.289}, "sites": [["Ca", "18f", 0.047, 0.2783, 0.1755], ["Ge", "6c", 0, 0, 0.3695], ["N", "18f", 0.0426, 0.2143, 0.6951]], "relaxed_in": "r²SCAN", "starting_structure": "a calculated one from the Open Quantum Materials Database"}, "values": {"has_imaginary_modes": false, "highest_frequency_cm-1": 681, "optical_frequencies_at_gamma_cm-1": [144, 161, 166, 166, 171, 171, 187, 197, 198, 198, 199, 199, 239, 241, 241, 266, 271, 271, 292, 295, 295, 313, 324, 324, 326, 326, 354, 390, 406, 406, 425, 476, 476, 584, 584, 593, 593, 621, 652], "highest_longitudinal_frequency_at_gamma_cm-1": 681, "frequencies_at_zone_boundary_cm-1": {"q = (1/2, 0, 1/2)": [81, 97, 110, 127, 147, 151, 155, 170, 170, 178, 194, 205, 210, 211, 220, 230, 237, 244, 244, 258, 267, 284, 290, 299, 301, 320, 322, 334, 342, 349, 406, 425, 431, 446, 466, 497, 576, 590, 617, 617, 634, 661], "q = (0, 1/2, 1)": [106, 117, 130, 133, 138, 145, 146, 163, 172, 186, 187, 194, 204, 218, 224, 229, 234, 245, 247, 266, 270, 274, 287, 302, 305, 316, 322, 327, 335, 344, 405, 419, 437, 440, 471, 479, 580, 589, 611, 615, 644, 671], "q = (0, 0, 3/2)": [113, 130, 130, 142, 142, 147, 147, 165, 165, 166, 181, 195, 195, 197, 227, 227, 249, 249, 258, 264, 264, 274, 292, 292, 304, 323, 323, 333, 333, 342, 376, 420, 420, 460, 460, 477, 597, 597, 615, 622, 622, 661]}, "dispersion_cm-1": {"(ζ, 0, 0)": {"ζ = 0": [0, 0, 0, 144, 161, 166, 168, 171, 171, 187, 197, 198, 198, 199, 205, 239, 241, 241, 265, 271, 290, 292, 295, 295, 313, 324, 326, 326, 337, 354, 390, 406, 425, 464, 476, 476, 584, 593, 593, 621, 652, 681], "ζ = 3/4*": [104, 112, 121, 133, 139, 146, 160, 167, 172, 179, 184, 202, 205, 207, 212, 231, 237, 243, 256, 267, 274, 282, 283, 296, 305, 314, 318, 330, 339, 347, 400, 416, 430, 456, 463, 484, 583, 586, 610, 620, 640, 670], "ζ = 3/2": [106, 117, 130, 133, 138, 145, 146, 163, 172, 186, 187, 194, 204, 218, 224, 229, 234, 245, 247, 266, 270, 274, 287, 302, 305, 316, 322, 327, 335, 344, 405, 419, 437, 440, 471, 479, 580, 589, 611, 615, 644, 671]}, "(ζ, ζ, 0)": {"ζ = 0": [0, 0, 0, 144, 161, 166, 168, 171, 171, 187, 197, 198, 198, 199, 205, 239, 241, 241, 265, 271, 290, 292, 295, 295, 313, 324, 326, 326, 337, 354, 390, 406, 425, 464, 476, 476, 584, 593, 593, 621, 652, 681], "ζ = 1/3*": [86, 97, 122, 137, 145, 151, 156, 165, 170, 180, 184, 196, 205, 215, 218, 228, 235, 249, 251, 259, 278, 283, 289, 302, 312, 315, 319, 330, 336, 341, 402, 417, 437, 444, 473, 479, 582, 589, 604, 617, 648, 673], "ζ = 1/2": [106, 117, 130, 133, 138, 145, 146, 163, 172, 186, 187, 194, 204, 218, 224, 229, 234, 245, 247, 266, 270, 274, 287, 302, 305, 316, 322, 327, 335, 344, 405, 419, 437, 440, 471, 479, 580, 589, 611, 615, 644, 671]}, "(0, 0, ζ)": {"ζ = 0": [0, 0, 0, 145, 161, 166, 166, 171, 171, 195, 197, 198, 198, 199, 199, 239, 241, 241, 265, 271, 271, 295, 295, 305, 324, 324, 326, 326, 327, 354, 406, 406, 425, 476, 476, 501, 584, 584, 593, 593, 634, 652], "ζ = 3/4*": [90, 90, 128, 137, 137, 147, 159, 159, 165, 195, 195, 204, 207, 207, 216, 230, 230, 256, 256, 256, 273, 285, 285, 300, 300, 309, 315, 339, 339, 351, 412, 416, 416, 470, 470, 485, 578, 578, 621, 622, 622, 668], "ζ = 3/2": [113, 130, 130, 142, 142, 147, 147, 165, 165, 166, 181, 195, 195, 197, 227, 227, 249, 249, 258, 264, 264, 274, 292, 292, 304, 323, 323, 333, 333, 342, 376, 420, 420, 460, 460, 477, 597, 597, 615, 622, 622, 661]}}, "density_of_states": {"bin_width_cm-1": 40, "percent_of_modes": [0, 1, 4, 10, 12, 11, 10, 12, 9, 1, 6, 6, 2, 0, 5, 6, 3]}, "mean_frequency_cm-1": 312, "mean_frequency_by_element_cm-1": {"Ca": 217, "Ge": 248, "N": 428}, "debye_temperature_of_the_mean_frequency_K": 599, "widest_gap_cm-1": 75, "branch_groups": [{"branches": 30, "range_cm-1": [0, 354], "kinetic_energy_percent": {"Ca": 59, "N": 24, "Ge": 17}}, {"branches": 6, "range_cm-1": [376, 501], "kinetic_energy_percent": {"N": 88}}, {"branches": 6, "range_cm-1": [576, 681], "kinetic_energy_percent": {"N": 91}}], "zero_point_energy_meV_per_atom": 58.0, "vibrational_free_energy_meV_per_atom": {"50 K": 58, "100 K": 57, "200 K": 47, "298 K": 30, "600 K": -61, "1000 K": -239}, "vibrational_entropy_J_per_K_mol_atoms": {"50 K": 0.9, "100 K": 4.5, "200 K": 13.3, "298 K": 20.7, "600 K": 36.2, "1000 K": 48.5}, "isochoric_heat_capacity_J_per_K_mol_atoms": {"50 K": 2.4, "100 K": 8.6, "200 K": 16.7, "298 K": 20.3, "600 K": 23.6, "1000 K": 24.4}, "isochoric_specific_heat_at_298_K_J_per_g_K": 0.605, "mean_on_site_force_constant_N_per_m": {"Ca": 125, "Ge": 344, "N": 171}, "rms_displacement_along_one_axis_at_298_K_Å": {"Ca": 0.08, "Ge": 0.065, "N": 0.083}, "rms_displacement_along_one_axis_at_0_K_Å": {"Ca": 0.047, "Ge": 0.035, "N": 0.059}, "rms_displacement_by_axis_at_298_K_Å": {"Ca": {"c": 0.083, "perpendicular to c": 0.079}, "Ge": {"c": 0.066, "perpendicular to c": 0.064}, "N": {"c": 0.093, "perpendicular to c": 0.078}}}, "ground_state": {"method": "r²SCAN", "program": "dft", "energy_above_hull_meV_per_atom": 0, "magnetic_order": "none"}, "notes_on_the_results": {"notes": ["The zone's boundary is listed only where a wave doubles the cell. The softest mode there has 44% of its kinetic energy on Ge, 39% on Ca and 17% on N. N moves furthest.", "The remaining notes are on the crystal's structure and ground state.", "At its size, the gap in r²SCAN is typically 20 to 40% too narrow, by our tests, and can be under half the real one."]}, "run_times": {"this_property": ["r²SCAN single point, 64 runs: from 16 s (14 atoms, 288 k-points) to 2.3 min (28 atoms, 144 k-points) on 16 vCPUs, summing to 49 min.", "r²SCAN DFPT permittivity and Born charges with their ground state (14 atoms, 5×5×5 k-mesh, further k-points of its own for the field's response): 34 s on 16 vCPUs (AMD EPYC).", "phonopy, phonon spectrum and thermal properties from given force constants (14 atoms): 3 s on 4 vCPUs (AMD EPYC).", "phonopy, phonon density of states from given force constants (14 atoms): 2 s on 4 vCPUs (AMD EPYC).", "phonopy, phonon dispersion from given force constants (14 atoms): 1 s on 4 vCPUs (AMD EPYC).", "Together these used 13 vCPU-hours."]}}